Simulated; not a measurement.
{"material": "amorphous Ge₂₇Se₅₀S₂₃", "nominal_atomic_percent": {"Ge": 27.0, "S": 23.0, "Se": 50.0}, "how_its_cells_were_made": "A learned potential (a NEP) cooled 6 melts of about 100 atoms (starting temperature 1200 K) at 0.7 K/ps, under 0.3 GPa, and another, PET-MAD, annealed them. VASP, in r²SCAN+rVV10 without spin, then relaxed each glass's atoms and volume at 0 K. The melts were cooled under a load, which was chosen to bring six trial glasses near their measured densities. So fast a quench leaves more disorder than a real glass has, and the composition may really crystallise or unmix.", "cell": "Number 3 of 6. One cell's values scatter about the glass's.", "atoms_in_the_cell": {"Ge": 27, "S": 23, "Se": 50}, "structure": {"method": "A learned potential's quench, last relaxed in r²SCAN+rVV10 by our DFT code.", "cubic_cell_side_angstrom": 14.621, "positions_angstrom": {"Ge": [[12.9, 1.54, 8.71], [11.0, 14.12, 7.08], [5.59, 9.2, 0.04], [3.81, 14.44, 12.23], [14.16, 12.92, 7.55], [7.88, 1.23, 2.21], [1.8, 0.32, 0.56], [6.56, 7.53, 8.12], [5.63, 11.39, 11.88], [5.53, 13.53, 9.19], [2.96, 2.46, 3.17], [6.7, 9.75, 3.13], [0.38, 3.95, 10.11], [11.28, 8.06, 9.02], [13.03, 8.44, 1.18], [6.13, 2.63, 4.74], [7.34, 0.43, 7.35], [4.26, 6.67, 9.95], [8.62, 3.75, 14.52], [13.53, 0.67, 0.54], [9.0, 7.99, 6.42], [8.97, 4.26, 3.39], [3.01, 3.46, 11.29], [11.19, 8.42, 11.89], [2.83, 8.86, 12.48], [10.55, 0.84, 0.17], [1.34, 5.48, 2.68]], "S": [[9.57, 8.6, 10.35], [0.55, 1.99, 14.38], [11.23, 6.27, 12.67], [2.07, 2.66, 9.43], [6.3, 0.64, 3.66], [8.26, 6.2, 7.53], [0.82, 2.42, 3.86], [6.9, 2.64, 0.78], [12.04, 12.19, 7.46], [7.84, 5.27, 13.07], [10.83, 0.72, 8.93], [3.96, 2.68, 5.17], [0.22, 5.82, 8.87], [3.45, 10.89, 11.8], [11.35, 5.8, 8.88], [1.22, 4.54, 12.09], [7.35, 9.38, 7.07], [7.06, 8.31, 1.46], [9.72, 4.97, 1.42], [4.78, 4.75, 10.98], [14.47, 14.6, 9.02], [13.05, 2.94, 10.43], [9.93, 2.4, 13.32]], "Se": [[2.21, 7.72, 10.5], [0.2, 13.86, 1.91], [11.14, 8.9, 6.85], [8.65, 10.59, 4.35], [14.26, 7.64, 13.9], [12.43, 10.73, 3.78], [6.67, 4.71, 3.74], [9.45, 7.47, 4.14], [12.86, 2.61, 6.59], [2.14, 13.34, 13.5], [5.92, 13.55, 12.83], [7.14, 10.12, 13.14], [8.87, 13.59, 6.26], [7.28, 0.42, 9.72], [0.76, 9.68, 13.38], [10.96, 10.09, 13.57], [1.16, 10.04, 6.45], [10.7, 8.61, 0.73], [12.98, 6.8, 2.89], [12.49, 0.53, 5.5], [11.95, 1.78, 1.84], [4.45, 6.62, 7.56], [3.36, 14.07, 9.96], [1.95, 7.76, 2.87], [5.19, 8.62, 4.69], [7.29, 2.72, 6.78], [4.05, 2.08, 12.92], [6.27, 7.8, 10.45], [4.21, 7.01, 3.32], [6.28, 11.34, 9.62], [13.01, 8.87, 10.4], [4.12, 10.71, 1.12], [4.25, 7.47, 13.74], [13.9, 5.1, 1.55], [13.09, 5.52, 7.58], [0.77, 11.11, 8.52], [10.38, 5.4, 4.87], [0.94, 4.43, 4.8], [13.74, 10.61, 1.83], [2.29, 11.8, 5.44], [12.12, 14.17, 13.6], [5.86, 11.79, 2.26], [9.55, 5.29, 11.66], [3.73, 0.62, 1.87], [8.8, 14.06, 1.0], [10.38, 11.74, 3.18], [3.16, 4.31, 1.68], [9.5, 2.01, 3.75], [5.37, 13.81, 6.84], [0.46, 13.33, 5.38]]}}, "density": {"method": "The volume that VASP's r²SCAN+rVV10 gave after the learned potential's quench.", "known_error": "It was about 4% under the measured density in 32 chalcogenide glasses and films.", "g_per_cm3": 3.53}, "thermal_conductivity": {"method": "Calculated by the harmonic theory of Allen and Feldman, in r²SCAN+rVV10 without spin, by our plane-wave PAW DFT code. That relaxed the cell's atoms again at its volume, to 0.003 eV/Å, and found its force constants by perturbation theory, at 300 eV and Γ. They were interpolated to 4×4×4 wavevectors, with the long-ranged forces of the Born charges. A mode's diffusivity sums its couplings to the others by the heat flux, and we gave that sum's delta function a Gaussian's standard deviation of 0.47 meV, which is four spacings of the lower half of the modes. The modes have Bose–Einstein statistics, and the structure is frozen at every temperature. Anharmonicity, the long free paths of sound waves, any electrons' heat and a film's interfaces are left out.", "known_error": "It usually reads low, and it failed its check on changes. For about 35 chalcogenide glasses and films at room temperature, it gave a median of about 0.75 of the measured value, and 0.6 to 1.15 for eight in ten. Most bulk selenides read about 0.7, as did Ge₂Sb₂Te₅, the best-measured film, while one laboratory's films and two Te-rich glasses mostly read high. It followed the changes among bulk Ge–Ga–Se glasses, but among like tellurides it did worse than assuming none. Other temperatures are unchecked, and many such glasses soften or crystallise below 600 K.", "at_300_k_w_per_m_k": 0.131, "along_x_y_and_z_at_300_k_w_per_m_k": [0.156, 0.113, 0.123], "by_temperature_w_per_m_k": {"100 K": 0.115, "150 K": 0.123, "200 K": 0.127, "250 K": 0.129, "300 K": 0.131, "400 K": 0.132, "500 K": 0.133, "600 K": 0.133}}, "dielectric_response": {"method": "Perturbation theory in r²SCAN+rVV10 by our DFT code, on one shifted k-point, with the ions' part from the harmonic modes at Γ. One soft mode can dominate that part in a cell.", "known_error": "These weren't checked against measurements, and defect levels in a quenched cell's gap can inflate them. In 99 chalcogenide cells the electronic constant was a median 6% above that of a method in VASP, and the static one 9%.", "electronic_dielectric_constant": 5.08, "static_dielectric_constant": 6.47, "mean_born_charges_e": {"Ge": 2.35, "S": -1.23, "Se": -0.71}}, "run_times": ["r²SCAN+rVV10 relaxation, perturbation theory with a field and Allen–Feldman sums in our DFT code (100 atoms): 932 s on 16 vCPUs (AMD EPYC)."]}